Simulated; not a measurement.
{"formula": "MnTiN2", "space_group": "Pnma", "property": "electric field gradients and quadrupole couplings", "method": {"name": "r²SCAN", "program": "dft", "known_error": "In our tests on 74 crystals, none a known magnet or with a U, 83 quadrupole couplings lay typically 10% from the measured ones, but small ones can be far off, and in four salts with nearly degenerate d orbitals Fe's Mössbauer splittings were mostly 1.6 to 3 times too large."}, "notes": ["The gradients are for atoms at rest. Vzz is the tensor's principal value of largest size. A coupling is the size of eQVzz/h, for the isotope's tabulated quadrupole moment Q (Stone, IAEA, INDC(NDS)-0833, 2021). A site's number counts its element's sites in the structure's order.", "The gradients are those of the magnetic state, whose order, uneven filling of the orbitals or slight distortion can give a site a gradient or an asymmetry that the structure's symmetry forbids. Where it makes a site's atoms differ, the largest is given. An NQR line leaves out the hyperfine field of that order, which would split it.", "The remaining notes are on the crystal's structure and ground state.", "r²SCAN can give a metal moments that are too large, or that the real one lacks, and can choose the wrong order."], "caution": "Some of these results are doubtful; see the notes after them.", "structure": {"cell": {"a": 6.083, "b": 4.183, "c": 6.972}, "sites": [["Mn", "4c", 0.0829, 0.25, 0.1244], ["Ti", "4c", 0.0853, 0.25, 0.6259], ["N", "4c", 0.4122, 0.25, 0.6343], ["N", "4c", 0.4207, 0.25, 0.1171]], "relaxed_in": "r²SCAN", "starting_structure": "a calculated one from the Alexandria database"}, "values": {"sites": {"Mn": {"Vzz_1e21_V_per_m2": -0.95, "asymmetry": 0.13, "Vzz_axis": "at 29° to its shortest bond (to N)", "isotope": "55Mn", "quadrupole_coupling_size_MHz": 7.57, "highest_NQR_line_MHz": 2.26}, "Ti": {"Vzz_1e21_V_per_m2": -1.81, "asymmetry": 0.87, "isotope": "49Ti", "quadrupole_coupling_size_MHz": 10.8, "highest_NQR_line_MHz": 2.13}, "N1": {"Vzz_1e21_V_per_m2": 2.46, "asymmetry": 0.86, "isotope": "14N", "quadrupole_coupling_size_MHz": 1.21, "highest_NQR_line_MHz": 1.17}, "N2": {"Vzz_1e21_V_per_m2": 1.66, "asymmetry": 0.55, "isotope": "14N", "quadrupole_coupling_size_MHz": 0.819, "highest_NQR_line_MHz": 0.726}}}, "ground_state": {"method": "r²SCAN", "program": "dft", "energy_above_hull_meV_per_atom": 1, "magnetic_order": "antiferromagnetic"}, "notes_on_the_results": {"notes": ["Among the atoms of Mn, Vzz lies along 2 different directions.", "By Löwdin's projections, Mn's d orbitals hold 5.41 electrons, and dxy + dx²−y² − (dxz + dyz)/2 − dz² is −0.07, with z along the axis of Vzz. These counts move charge from anions to cations, so they compare only between sites with like neighbours, and to about 0.03 electron. A positive imbalance makes Vzz more positive, but uneven p orbitals, which aren't counted, often outweigh it.", "At Ti, N1 and N2, a coarser mesh of k-points may change the gradient by up to a quarter, or by 0.04 × 10²¹ V/m² where it is small.", "Where the asymmetry is near 1, Vzz's sign and axis say little."]}, "run_times": {"this_property": ["r²SCAN single point with electric field gradients, 2 runs (16 atoms, spin-polarised): 86 s (480 k-points) and 3.2 min (1,056 k-points) on 16 vCPUs (Intel Xeon).", "r²SCAN single point (16 atoms, 480 k-points, spin-polarised): 2.7 min on 16 vCPUs (Intel Xeon).", "Together these used 2.0 vCPU-hours."]}}